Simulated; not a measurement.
{"formula": "TbZn3As3", "space_group": "P6_3/mmc", "property": "band gap", "method": {"name": "HSE06, without phonons or spin–orbit coupling", "program": "our DFT code", "known_error": "In our tests on six semiconductors with 4f electrons in the core, HSE06's gap was narrower than the measured one, mostly an edge of absorption, by 0.35 eV on average and by up to 0.6."}, "notes": ["Real 4f levels can lie within the gap, and absorb light below it.", "The remaining notes are on the crystal's structure and ground state.", "Tb is calculated as trivalent, with its 4f electrons held in the core, so their moment and levels are left out. Its PAW file is pslibrary's, regenerated with an added f projector that was set by agreement with VASP."], "values": {"band_gap_eV": 0.63, "gap_type": "indirect", "valence_top_at": "Γ", "conduction_bottom_at": "M", "least_direct_gap_eV": 1.35, "least_direct_gap_at": "Γ"}, "structure": {"cell": {"a": 4.113, "c": 20.399}, "sites": [["Tb", "2a", 0, 0, 0], ["Zn", "2c", "1/3", "2/3", 0.25], ["Zn", "4f", "1/3", "2/3", 0.6282], ["As", "2d", "1/3", "2/3", 0.75], ["As", "4f", "1/3", "2/3", 0.0842]], "relaxed_in": "r²SCAN", "starting_structure": "a calculated one, made by putting other elements into a structure from the Materials Project or the Crystallography Open Database and relaxing it with the learned potential PET-OMat"}, "ground_state": {"method": "r²SCAN", "program": "our DFT code", "energy_above_hull_meV_per_atom": 0, "band_gap_eV": 0.36, "magnetic_order_without_4f_moments": "none"}, "run_times": {"this_property": ["Our DFT code, HSE06 single point with band energies (14 atoms, 98 k-points, bands at 2 k-points): 4.8 min on 16 vCPUs (Intel Xeon)."]}}